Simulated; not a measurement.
{"formula": "AgZn3GaS5", "space_group": "P1", "property": "point defect", "of": {"defect": "S vacancy", "site": ["S", "1a", 0.1007, 0.1283, 0.4016]}, "method": {"name": "HSE06 supercell at one k-point, with the atoms held where r²SCAN left them after a search in PBEsol, and corrected for its size", "program": "VASP 6.6.1, with our DFT code for the band gap and the permittivities, and pydefect 0.10.1 for the correction", "known_error": "Seven anion vacancies' levels were 0.5 eV from measured ones on average."}, "notes": ["Only the nearest neighbours are listed, so longer bonds may be left out.", "The remaining notes are on the crystal's structure and ground state.", "r²SCAN puts Cu's and Ag's filled d levels too high, so such a compound's gap is typically 0.6 to 1.1 eV too narrow, and can close."], "caution": "Some of these results are doubtful; see the notes after them.", "values": {"host_band_gap_eV": 2.85, "stable_charges": [2, 0, -2], "further_charges_may_be_stable": true, "transition_levels": [{"charges": "+2/0", "above_valence_band_eV": 1.07, "below_conduction_band_eV": 1.79}, {"charges": "0/-2", "above_valence_band_eV": 2.64, "below_conduction_band_eV": 0.22}]}, "structure": {"cell": {"a": 6.339, "b": 6.667, "c": 10.193, "alpha": 70.97, "beta": 90, "gamma": 89.96}, "sites": [["Ag", "1a", 0, 0, 0], ["Ag", "1a", 0.4981, 0.1329, 0.4015], ["Zn", "1a", 0.0056, 0.7866, 0.407], ["Zn", "1a", 0.0064, 0.4077, 0.1982], ["Zn", "1a", 0.497, 0.3434, 0.9973], ["Zn", "1a", 0.5087, 0.9243, 0.8072], ["Zn", "1a", 0.512, 0.5241, 0.6027], ["Zn", "1a", 1.0029, 0.596, 0.8029], ["Ga", "1a", 0.0052, 0.1915, 0.6002], ["Ga", "1a", 0.5057, 0.7268, 0.2027], ["S", "1a", 0.1007, 0.1283, 0.4016], ["S", "1a", 0.1356, 0.5154, 0.6051], ["S", "1a", 0.1349, 0.3567, 1.0011], ["S", "1a", 0.1393, 0.9303, 0.784], ["S", "1a", 0.1457, 0.7206, 0.2161], ["S", "1a", 0.6025, 0.9985, 0.0085], ["S", "1a", 0.6338, 0.6, 0.7976], ["S", "1a", 0.6369, 0.7737, 0.4], ["S", "1a", 0.6377, 0.4181, 0.1877], ["S", "1a", 0.6456, 0.1926, 0.6179]], "relaxed_in": "r²SCAN", "starting_structure": "a calculated one from the Materials Project"}, "ground_state": {"method": "r²SCAN", "program": "our DFT code", "energy_above_hull_meV_per_atom": 13, "magnetic_order": "none"}, "notes_on_the_results": {"notes": ["Charges from +2 to −2 were calculated, in a supercell of 80 atoms whose images lie 12.0 Å apart. There, at one mean-value k-point, away from Γ, VASP relaxed 15 defect structures with PBEsol, and then, with r²SCAN, the best at each charge that the defect held. A relaxation stops, often at its first step in the second functional, once it is predicted to gain under 4 meV more in the first or 8 meV in the second, and that gain is counted. One that runs out of steps may have up to 50 meV left. The size correction (after Kumagai and Oba) uses a static permittivity of 8.5 to 8.9 by axis. Of three sites it is on the one that is lowest at a charge of +2, by 0.17 and 0.56 eV in PBEsol. Its other charges were started only there, and on another site its levels may differ. Of the ten sites that S has, only three were calculated.", "VASP then ran HSE06 on five of the defect's structures and on the perfect cell, with the atoms held. Those are the states that were stable in r²SCAN or might become so, and the hybrid hasn't tested any other charge. The valence-band top is the perfect cell's highest level, moved by r²SCAN's step from its k-point to the true top, and the gap of 2.9 eV is HSE06's by our DFT code.", "As the Fermi level rises through the gap, the defect's charge goes from +2 to 0, then −2. (+2/0) lies 1.07 eV above the valence-band top and 1.79 eV below the conduction-band bottom. It takes more than one electron at once (negative U), and there the charge +1 lies 0.43 eV higher. (0/−2) lies 2.64 eV above the valence-band top and 0.22 eV below the conduction-band bottom. It takes more than one electron at once, but there the charge −1 lies 0.07 eV higher, so near that a negative U isn't shown.", "Counting from the valence-band top, the study from r²SCAN's energies, in the same gap, has (+2/0) at 1.00 eV; (0/−2) at 2.54 eV.", "At a charge of +2, its nearest Ga (at first 2.28 Å away) moves about 0.9 Å outwards, its 2 nearest Zn (at first 2.34 to 2.37 Å away) move about 0.7 Å outwards, and its nearest Ag (at first 2.52 Å away) moves about 0.55 Å outwards. At a charge of 0, one Ag atom nearby moves 1.1 Å towards the site, and then has 1 Ga at 2.57 Å, 2 S at 2.67 to 2.82 Å and 1 Zn at 2.70 Å. At a charge of −2, one Zn atom nearby moves 1.2 Å, and then has 2 S at 2.38 to 2.45 Å, 1 Zn at 2.49 Å and 1 Ag at 2.62 Å.", "That near the conduction-band bottom, and at so high a charge, (0/−2) may not lie in the gap at all, given the error of the correction for the cell's size.", "HSE06 often makes so wide a gap too narrow, by a few tenths of an eV or, in the widest, by over 2 eV, so levels may lie further from one edge or both than is given, and one just inside the true gap may be missed."]}, "run_times": {"this_property": ["Our DFT code, r²SCAN single point (20 atoms, 24 k-points): 15 s on 4 vCPUs (AMD EPYC 9R45).", "Our DFT code, HSE06 single point (20 atoms, 24 k-points): 3.4 min on 16 vCPUs (AMD EPYC).", "Our DFT code, r²SCAN single point with band energies (20 atoms, 75 k-points, bands at 4 k-points): 51 s on 4 vCPUs (AMD EPYC 9R45).", "Our DFT code, r²SCAN DFPT Γ-point phonons, permittivity and Born charges with their ground state (20 atoms, 36 k-points, further k-points of its own for the field's response): 3.8 min on 16 vCPUs (AMD EPYC).", "pydefect, finite-size charge corrections, 20 runs: 2 to 3 s each on 4 vCPUs, summing to 48 s.", "Its runs, timed or not, include those on the perfect crystal, and the semilocal search for the defect's structures."]}}